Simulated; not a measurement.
{"defect": "a vacancy of O", "passivant": "N", "place": "1.8 Å into the amorphous SiO₂ from interface 1, monolayer MoS₂ under amorphous SiO₂", "stack": "amorphous SiO₂ on monolayer MoS₂", "series": ["the passivants of one O vacancy (at O149, a vacancy of O) in a stack of amorphous SiO₂ on monolayer MoS₂, by the passivant"], "model": "The clean cell has 183 atoms and is 12.7 × 11.0 Å in the plane. It repeats 6 Å of monolayer MoS₂ and 16 Å of amorphous SiO₂, with no vacuum. The periodic stack alternates unstrained monolayer MoS₂ with amorphous SiO₂, whose outermost O atoms are 14 Å apart, across van der Waals gaps. The oxide's faces have 2.9 hydroxyl groups per nm². The oxide was melted and quenched alone, between flat walls, on the learned potential NEP89, and then annealed on the learned potential PET-MAD, while a restraint kept the film from polarising along the normal. This one was chosen from 8 that r²SCAN+rVV10 relaxed, by their energies, gaps, built-in fields and odd coordinations. r²SCAN+rVV10 aged it by keeping whichever of 84 local disturbances lowered it, and relaxed its atoms and its period. It is one model of many possible local structures.", "method": "Plane-wave PAW DFT in our DFT code, with waves that fade out about a cutoff of 510 eV and end at 561, the one k-point (¼, ¼, ¼) and 0.01 eV of Gaussian smearing. The meta-GGA r²SCAN and the screened hybrid HSE06 each relaxed all the atoms, at a fixed lattice. In this stack r²SCAN has rVV10 and HSE06 has D3(BJ), and the others have no dispersion. In the model that corrects for periodic images, the sheet has its bulk crystal's permittivities over one layer's spacing, and a further 0.6 Å of vacuum, with smoothed edges, parts it from the insulator on each side. That width was fitted to the far atoms' potentials in 58 charged states of such stacks with glasses, and in five with h-BN. The learned potential PET-MAD, which knows no charge, relaxed 48 starts of the bare defect and 46 with the passivant, and proposed their forms. Rough neutral single points, and then the relaxed states' orbitals, suggested which charges could be stable with the Fermi level between about -1.6 and 3.7 eV on HSE06's scale below. No charge past ±4 was tried, nor past ±2 in a cell that differs from the clean one only by an O atom or an added H. This case is an exception, as its search went on to +5. r²SCAN relaxed the likeliest forms, and any that were built by rule, with the charge +2, +1 or 0 when bare and +5, +3, +2, +1, 0 or −1 with the passivant. In each charge that the bare defect or the passivated one held, it also relaxed any new form among the lowest two that another learned potential found from those forms and 32 or more distortions. For the bare and the passivated defect that search had two rounds, whose starts and forms are counted together, repeats included. The second had more and other distortions, and handed up to twice as many forms to r²SCAN. There were also starts with the guest bonded to nearby O atoms, as nitrite, sulfite or selenite, and with any H of its own as a proton beside it. HSE06 relaxed the lowest of them, and further starts. Each charge's lowest state was then solved again with a free spin and a search for lower electronic states. A charge counts only if it stays at the defect, and its periodic images are removed by this study's own solution of Komsa and Pasquarello's model for layered dielectrics. The single points are only of the charges that HSE06 holds. So small a cell can't show a shallow level. A layer's band edges are calculated apart, in the same functional on a k-mesh, and lined up by the potential at its inner atoms. They are the bulk material's, and lack a thin layer's confinement, though a monolayer's are those of the lone sheet. A crystal's have r²SCAN's shift from spin–orbit coupling, which nothing else has, and a glass's lie in the tails of its bands. No energy has vibrations or temperature.", "known_errors": "Against 10 measured activation energies of H₂'s reaction with dangling bonds and of the H's loss, with zero-point terms, HSE06 was 0.35 eV off on average (16% of their size). That missed our marks, but beat predicting no change between like cases. The others' mean misses were: HISS 0.36 eV (17%), r²SCAN 0.39 eV (18%). At the Si and Ge of a channel, its barriers counted from H₂ in the gas were on average 0.33 eV too low (21%), and its energies to free an H atom 0.48 eV too high (18%). Some of the measured barriers count from H₂ dissolved in the oxide, which could move that first error by 0.1 eV (6%) either way. Those are all in Si, SiGe, SiC or SiO₂, and no other material's, passivant's or step's energy was checked. r²SCAN's anharmonic X–H stretches were on average 2.6% from 12 measured ones, some of them on free surfaces. That failed our check, as it did no better between like cases than predicting no change. Against 10 measured levels of dangling bonds at Si and SiC under SiO₂, HSE06 was 0.58 eV off on average (28% of the gap). That failed our check, as it did no better between like cases than predicting no change. On Si its +1/0 levels were on average 0.31 eV too low (28%), and its 0/−1 levels 0.13 eV too high (12%). On SiC those of a C adatom over a second-layer C, which may not be the measured centre, were 2.01 eV too high (62%). Against 46 measured levels of main-group defects in bulk crystals, placed in the middle of such stacks' channels, HSE06 gave a value for 43, and was 0.13 eV off on average (7% of the gap). That missed our marks, but beat predicting no change between like cases. Against 24 measured levels of transition metals placed likewise, HSE06 was 0.18 eV off on average (13% of the gap). That passed our check. Against 9 measured levels in insulators, which are less surely assigned, HSE06 gave a value for 7, and was 0.54 eV off on average (8% of the insulator's calculated gap), mostly too low. That missed our marks, but beat predicting no change between like cases. Against 36 measured valence offsets at insulators, HSE06 was 0.73 eV off on average (36% of their size), mostly too low. That missed our marks, but beat predicting no change between like cases. HSE06's isotropic hyperfine couplings were a median of 22% from 9 measured ones. That missed our marks, but beat predicting no change between like cases. This stack's HSE06 barrier for holes from MoS₂ into amorphous SiO₂, as a mean over its interfaces, is 1.17 eV (30%) under one laboratory's measurement. A 4×4 k-mesh moved r²SCAN's formation energies of seven defects by up to 0.03 eV (about 1%) in a stack on Si that is 12 Å wide, and a Si vacancy's by 0.18 eV (about 5%) in one of 11 Å. The search for forms had one round unless the method says two, and it can miss a lower one, above all in a glass. After one round, a harder search put some charge over 0.1 eV lower in r²SCAN in 18 of 70 random defects, by 0.55 eV on average (19% of those formation energies) and up to 1.3. After two, a third round did so in 8 of 50 others, by 0.47 eV on average (23% of those formation energies) and up to 1.0. A state with fewer than two unpaired electrons had our DFT code's light search for lower electronic states, and its standard one lowered none of 180 such states. In 139 defects, VASP's r²SCAN levels on the same structures differed by 0.02 eV on average (0.8% of the first layer's HSE06 gap). In 73 cases drawn at random, a wider search from another seed found a passivated form over 0.1 eV lower in r²SCAN for 21, by up to 3.44 eV (74% of its binding energy). In 69 cases, VASP's r²SCAN binding energy on the same structures differed by 0.03 eV on average (0.5%).", "notes": ["At a level outside the gap of monolayer MoS₂, one of the two charges would in time give its carrier to those bands. It stays at the defect here, since this thin cell's gap is wider or its own atoms hold it.", "Bare: In HSE06's charge +2 and +1 the whole sheet has slid along the film, as only so small a cell allows. That is in its energy.", "Bare: The defect may have further levels in its own layer's wider gap, since a charge whose orbital lies in the bands of monolayer MoS₂ can't be kept on it here.", "With the passivant: The starts as nitrite, in charge +5, lay too high to count or didn't keep that charge at the defect, in HSE06 too.", "With the passivant: The defect may have further levels in its own layer's wider gap, since a charge whose orbital lies in the bands of monolayer MoS₂ can't be kept on it here.", "Bare: In HSE06's charge +2 and +1 the atoms that have moved or rebonded reach nearly or right across the cell, so that form may need its own periodic images. "], "conventions": "Edges, levels and orbitals count from each functional's own valence edge of monolayer MoS₂, where that layer comes nearest to the bare defect. A built-in field makes that edge vary with depth, which moves any energy that changes the charge. A binding energy is what it takes to remove the passivant, and a reaction energy is negative where passivation gives energy off. An energy at an edge or at mid-gap has the Fermi level there in monolayer MoS₂, and each defect in its lowest held charge. Atoms keep their numbers in the clean stack, added ones follow those, and z runs across the layers. Each near atom is at its periodic image nearest the defect, so a bond may cross the cell's edge. An IAO charge is an atom's charge in our DFT code's intrinsic atomic orbitals.", "band_edges_eV": {"HSE06": {"monolayer MoS₂": {"valence": 0.0, "conduction": 2.12}, "amorphous SiO₂": {"valence": -2.71, "conduction": 4.76}}, "HISS": {"monolayer MoS₂": {"valence": 0.0, "conduction": 2.14}, "amorphous SiO₂": {"valence": -3.34, "conduction": 5.21}}, "TASK": {"monolayer MoS₂": {"valence": 0.0, "conduction": 1.76}, "amorphous SiO₂": {"valence": -2.32, "conduction": 6.17}}, "r²SCAN": {"monolayer MoS₂": {"valence": 0.0, "conduction": 1.73}, "amorphous SiO₂": {"valence": -2.07, "conduction": 4.17}}}, "binding_energy_eV": {"against a free N atom": {"with both in charge +1": {"HSE06": 4.09, "HISS": 3.82}, "with both in charge 0": {"HSE06": 5.45, "HISS": 5.32, "r²SCAN": 5.5}, "at the valence edge": {"HSE06": 4.41, "HISS": 4.57, "r²SCAN": 5.02}, "at mid-gap": {"HSE06": 5.5, "HISS": 5.32, "r²SCAN": 5.6}, "at the conduction edge": {"HSE06": 6.56, "HISS": 6.19, "r²SCAN": 6.46}}}, "reaction_energy_at_mid-gap_eV": {"exchanging atoms with N₂ molecules": {"HSE06": -0.59, "HISS": -0.63, "r²SCAN": -0.8}, "from NH₃, giving off 3/2 H₂": {"HSE06": 0.53, "HISS": 0.6, "r²SCAN": 0.19}}, "effect on the gap of monolayer MoS₂": {"bare, it has a deep level in the gap; with the passivant, it has a deep level in the gap": ["HSE06", "HISS", "r²SCAN"], "bare, it is neutral across the gap; with the passivant, it has a deep level in the gap": ["TASK"]}, "lowest_held_charges_as_the_Fermi_level_rises_through_that_gap": {"bare": {"HSE06": ["+2", "0"], "HISS": ["+2", "0"], "TASK": ["0"], "r²SCAN": ["+2", "0"]}, "passivated": {"HSE06": ["0", "−1"], "HISS": ["0", "−1"], "TASK": ["0", "−1"], "r²SCAN": ["0", "−1"]}}, "charge_transition_levels_eV": {"bare": {"+2/+1, which are never the lowest together in HSE06": {"TASK": 0.14}, "+2/0": {"HSE06": 0.52, "HISS": 0.37, "TASK": -0.46, "r²SCAN": 0.24}, "+1/0, which are never the lowest together in HSE06": {"HSE06": -0.38, "HISS": -0.43, "TASK": -1.06, "r²SCAN": -0.51}}, "passivated": {"+1/0": {"HSE06": -1.74, "HISS": -1.93, "TASK": -2.43}, "0/−1": {"HSE06": 1.01, "HISS": 1.28, "TASK": 0.79, "r²SCAN": 0.77}}}, "agreement_of_the_functionals": {"spread_of_the_binding_energy_at_mid-gap": "0.28 eV, or 5% of HSE06's binding energy", "all_give_the_reaction_with_the_elements_one_sign": true}, "bare_at_mid-gap_in_HSE06": [{"charge": "0", "net_spin_moment_mu_B": 0, "atoms": [{"atom": "Si71", "bonds_angstrom": {"O106": 1.618, "O136": 1.647, "O141": 1.662, "Si75": 2.351}, "bond_angles_degrees": [88.2, 101.2, 107.3, 107.8, 109.9, 138.2], "iao_charge": 1.36, "iao_charge_in_the_clean_stack": 1.83}, {"atom": "Si75", "bonds_angstrom": {"O163": 1.615, "O124": 1.634, "O98": 1.657, "Si71": 2.351}, "bond_angles_degrees": [86.6, 104.9, 109.0, 110.0, 112.7, 129.0], "iao_charge": 1.38, "iao_charge_in_the_clean_stack": 1.81}], "distances_across_the_defect_angstrom": {"Si71–Si75": 2.35}, "new_bonds_angstrom": {"Si71–Si75": 2.35}, "largest_move_of_a_host_atom_angstrom": {"within 5 Å": 0.74, "beyond": 0.21}, "localised_orbitals": [{"eV": -1.65, "spin": "both", "filling": 1.0, "share_on_the_near_atoms": 0.7, "largest_shares": {"Si71": 0.17, "Si75": 0.17, "O141": 0.08, "O136": 0.07}}], "included_correction_for_periodic_images_eV": 0.0}], "passivated_in_HSE06": [{"charge": "+1", "net_spin_moment_mu_B": 0, "atoms": [{"atom": "N184", "bonds_angstrom": {"O141": 1.638, "Si71": 1.711, "Si75": 1.803}, "bond_angles_degrees": [61.9, 101.9, 125.1], "iao_charge": -0.63}], "new_bonds_angstrom": {"Si71–N184": 1.71, "Si75–N184": 1.8, "O141–N184": 1.64}, "largest_move_of_a_host_atom_angstrom": {"within 5 Å": 0.89, "beyond": 1.29}, "localised_orbitals": [{"eV": -3.38, "spin": "both", "filling": 1.0, "share_on_the_near_atoms": 0.4, "largest_shares": {"N184": 0.24, "O147": 0.04, "O141": 0.04}}, {"eV": 1.93, "spin": "both", "filling": 0.0, "share_on_the_near_atoms": 0.65, "largest_shares": {"N184": 0.33, "O141": 0.2}}], "included_correction_for_periodic_images_eV": 0.16}, {"charge": "0", "net_spin_moment_mu_B": 1, "atoms": [{"atom": "N184", "bonds_angstrom": {"Si71": 1.729, "Si75": 1.741}, "bond_angles_degrees": [111.7], "iao_charge": -0.8}], "new_bonds_angstrom": {"Si71–N184": 1.73, "Si75–N184": 1.74}, "largest_move_of_a_host_atom_angstrom": {"within 5 Å": 0.12, "beyond": 0.09}, "hirshfeld_spins": {"N184": 0.77}, "hyperfine_couplings_MHz": [{"atom": "N184", "isotope": "N-14", "isotropic": 22.7, "principal_values": [-17.2, -17.0, 102.5]}, {"atom": "Si71", "isotope": "Si-29", "isotropic": 39.3, "principal_values": [38.1, 39.0, 40.7]}, {"atom": "Si75", "isotope": "Si-29", "isotropic": 36.5, "principal_values": [35.4, 36.3, 37.8]}, {"atom": "O163", "isotope": "O-17", "isotropic": -7.3, "principal_values": [-17.3, -2.5, -2.3]}], "localised_orbitals": [{"eV": -2.75, "spin": "up", "filling": 1.0, "share_on_the_near_atoms": 0.56, "largest_shares": {"N184": 0.27, "O163": 0.07, "O141": 0.06, "O124": 0.06}}, {"eV": -2.42, "spin": "up", "filling": 1.0, "share_on_the_near_atoms": 0.71, "largest_shares": {"N184": 0.46, "O98": 0.07}}, {"eV": -1.98, "spin": "down", "filling": 1.0, "share_on_the_near_atoms": 0.45, "largest_shares": {"N184": 0.29}}, {"spin": "down", "filling": 0.0, "share_on_the_near_atoms": 0.98, "largest_shares": {"N184": 0.74}}], "included_correction_for_periodic_images_eV": 0.0}, {"charge": "−1", "net_spin_moment_mu_B": 0, "atoms": [{"atom": "N184", "bonds_angstrom": {"Si71": 1.637, "Si75": 1.648}, "bond_angles_degrees": [111.9], "iao_charge": -1.24}], "new_bonds_angstrom": {"Si71–N184": 1.64, "Si75–N184": 1.65}, "largest_move_of_a_host_atom_angstrom": {"within 5 Å": 0.36, "beyond": 0.17}, "localised_orbitals": [{"eV": 0.16, "spin": "both", "filling": 1.0, "share_on_the_near_atoms": 0.48, "largest_shares": {"N184": 0.33}}, {"eV": 0.37, "spin": "both", "filling": 1.0, "share_on_the_near_atoms": 0.46, "largest_shares": {"N184": 0.29}}, {"eV": 0.73, "spin": "both", "filling": 1.0, "share_on_the_near_atoms": 0.98, "largest_shares": {"N184": 0.71}}], "included_correction_for_periodic_images_eV": 0.19, "near_atoms_angstrom": {"N184": [-0.04, -0.03, -0.09], "Si71": [0.84, -0.39, 1.24], "Si75": [-1.66, -0.15, 0.19], "O136": [0.66, 0.72, 2.5], "O141": [0.29, -1.81, 1.98], "O98": [-1.96, -0.47, 1.82], "O106": [2.45, -0.6, 1.06], "O124": [-2.49, 1.24, -0.1], "O163": [-2.56, -1.25, -0.62], "H178": [-2.42, -2.18, -0.41], "Si53": [-1.62, 2.62], "O156": [-1.37, 2.44, 1.96], "S4": [-1.52, 0.03, -3.12], "S10": [1.66, 0.02, -3.09], "Si56": [-0.07, 2.1, 2.85], "Si60": [-2.54, 2.52, 0.86], "S2": [0.06, -2.72, -3.09]}}], "higher_forms_with_the_passivant": {"charge 0": {"r²SCAN": [{"eV_higher": 0.08, "net_spin_moment_mu_B": 1, "new_bonds_angstrom": {"Si71–N184": 1.73, "Si75–N184": 1.74}}]}}, "charges_tried_and_not_held_with_the_passivant": {"HSE06": {"+5": "a hole lay in the stack's own filled states, wholly or in part", "+2": "a hole lay in the stack's own filled states, wholly or in part"}, "r²SCAN": {"+5": "a hole lay in the stack's own filled states, wholly or in part", "+3": "a hole lay in the stack's own filled states, wholly or in part", "+2": "a hole lay in the stack's own filled states, wholly or in part", "+1": "a hole lay in the stack's own filled states, wholly or in part"}}, "run_times": ["r²SCAN relaxation in our DFT code, 20 runs (182 to 183 atoms): 63 to 1,428 s each on 16 vCPUs (AMD EPYC, AMD EPYC 9755, AMD EPYC 9R45, Intel Xeon).", "search of the defect's forms with the learned potential PET-MAD, 4 runs (182 to 183 atoms): 209 to 237 s each on 16 vCPUs (AMD EPYC).", "r²SCAN single point with a search for lower states in our DFT code, 4 runs (182 to 183 atoms): 199 to 427 s each on 16 vCPUs (AMD EPYC, Intel Xeon).", "r²SCAN rough single points on the proposed forms in our DFT code, 7 runs (182 to 183 atoms): 19 to 116 s each on 16 vCPUs (AMD EPYC, AMD EPYC 9755, Intel Xeon, Intel Xeon 6975P-C).", "relaxations with a learned potential, and not DFT, 12 runs (182 to 183 atoms): 6 to 20 s each on one shared H100.", "HSE06 relaxation in our DFT code, 4 runs (182 to 183 atoms): 453 to 2,101 s each on 16 vCPUs (AMD EPYC, AMD EPYC 9755, Intel Xeon).", "HSE06 single point with a search for lower states in our DFT code, 4 runs (182 to 183 atoms): 909 to 1,366 s each on 16 vCPUs (AMD EPYC, Intel Xeon).", "r²SCAN relaxation in our DFT code, 26 runs (183 atoms): 15 to 33 s each on one H100.", "r²SCAN single point with a search for lower states in our DFT code, 8 runs (183 atoms): 13 to 32 s each on one H100.", "HSE06 relaxation in our DFT code, 7 runs (183 atoms): 17 to 64 s each on one H100.", "HSE06 single point with a search for lower states in our DFT code, 4 runs (183 atoms): 36 to 52 s each on one H100.", "HISS single point with a search for lower states in our DFT code, 4 runs (182 to 183 atoms): 1,029 to 2,107 s each on 16 vCPUs (AMD EPYC, Intel Xeon).", "TASK single point with a search for lower states in our DFT code, 4 runs (182 to 183 atoms): 193 to 707 s each on 16 vCPUs (AMD EPYC, Intel Xeon).", "HISS single point with a search for lower states in our DFT code, 3 runs (183 atoms): 54 to 69 s each on one H100.", "TASK single point with a search for lower states in our DFT code, 3 runs (183 atoms): 13 to 18 s each on one H100."]}